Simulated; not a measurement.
{"formula": "BaSrZnWO6", "space_group": "F-43m", "property": "refractive index and optical absorption", "method": {"name": "r²SCAN by independent particles, moved to HSE06's gap, without excitons, local fields, phonons or spin–orbit coupling", "program": "dft", "known_error": "In our tests on 54 crystals with direct gaps over 1.2 eV, it missed the refractive index measured below the gap by 3% on average, while Abbe numbers were about a quarter too high, and absorption near the edge was often only half the measured."}, "notes": ["If p, d or f levels of W form a band edge, spin–orbit coupling mixes them, which can brighten a weak or forbidden transition, though not one that parity forbids.", "The onsets share the error of HSE06's gap. In our tests on 35 oxides of early transition metals to which it gave over 4 eV, HSE06's gap was always wider than the measured one, mostly an edge of absorption, by 1.0 eV on average.", "The remaining notes are on the crystal's structure and ground state.", "In a wide-gap oxide of Ti, V, Nb, Ta, Mo or W, the gap in r²SCAN is typically 0 to 15% below the measured edge of absorption, by our tests."], "structure": {"cell": {"a": 8.039}, "sites": [["Ba", "4a", 0, 0, 0], ["Sr", "4b", 0.5, 0.5, 0.5], ["Zn", "4c", 0.25, 0.25, 0.25], ["W", "4d", 0.75, 0.75, 0.75], ["O", "24g", 0.5111, 0.25, 0.25]], "relaxed_in": "r²SCAN", "starting_structure": "a calculated one from the Materials Project"}, "values": {"refractive_index_at_long_wavelengths": 2.11, "electronic_permittivity": 4.46, "refractive_index_at_589_nm": 2.17, "abbe_number": 27, "onset_of_direct_absorption_at_1_per_μm_eV": 4.71, "onset_above_band_gap_eV": 0.19, "onset_of_direct_absorption_at_10_per_μm_eV": 4.78, "direct_absorption_at_589_nm_per_μm": 0, "efficiency_of_an_ideal_solar_cell_0.5_μm_thick_by_direct_absorption_percent": 0.0}, "ground_state": {"method": "r²SCAN", "program": "dft", "energy_above_hull_meV_per_atom": 13, "magnetic_order": "none"}, "notes_on_the_results": {"notes": ["Every transition is moved up by 1.02 eV, which makes the least direct gap 4.58 eV, as in HSE06. The band gap in HSE06 is 4.52 eV, and without phonons nothing is absorbed between the two.", "The transition across r²SCAN's least direct gap, at X, is forbidden or nearly so: its Kane energy 2|p|²/m is under 0.01 eV. The first transition at that point whose mean Kane energy is 1 eV or more lies 0.82 eV higher.", "Up to 12 eV, the mean ε₂, smoothed, has 5 peaks, of which the lowest in energy and the most prominent are 3.3 at 5.1 eV, 7.5 at 6.0 eV, 7.5 at 6.5 eV and 5.2 at 10.7 eV.", "Spin–orbit coupling, which is left out, narrows the band gap by 0.09 eV, but hardly changes the least direct one."]}, "run_times": {"this_property": ["HSE06 single point with band energies (10 atoms, 4×4×4 k-mesh, bands at 1 k-point): 13 s on 16 vCPUs (AMD EPYC).", "r²SCAN single point with independent-particle optics, 2 runs (10 atoms, 5×5×5 k-mesh): 9 s (1 k-point for the optics, 33 empty bands) and 52 s (45 empty bands) on 4 vCPUs (AMD EPYC).", "Together these used 7.5 vCPU-minutes."]}}